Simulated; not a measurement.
{"formula": "ScSnO2F", "space_group": "P4mm", "property": "electronic permittivity and Born charges", "method": {"name": "HSE06 perturbation theory, with the ions held, on the structure from r²SCAN", "program": "dft", "known_error": "In our tests of HSE06 on 19 crystals without moments, the electronic permittivity was typically 2% from the measured one, and at worst 35% too low."}, "notes": ["The indices and the reflectance, at normal incidence, hold well below the gap and above the vibrations, and the polarisability is by Clausius and Mossotti's relation. A single permittivity is a mean over directions, and the single index and the reflectance follow from the mean electronic permittivity. The principal indices are listed lowest first, and the birefringence is their spread.", "Tensors have x along a and y in the plane of a and b, and a Born tensor is that of the atom at its site's listed position, with a row for each direction of the field.", "The structure's stability wasn't tested in HSE06.", "The values leave out spin–orbit coupling.", "The remaining notes are on the crystal's structure and ground state.", "The gap in r²SCAN is typically 20 to 30% too narrow, by our tests."], "structure": {"cell": {"a": 3.947, "c": 4.719}, "sites": [["Sc", "1a", 0, 0, 0], ["Sn", "1b", 0.5, 0.5, 0.3815], ["O", "2c", 0.5, 0, 0.1313], ["F", "1a", 0, 0, 0.5843]], "relaxed_in": "r²SCAN", "starting_structure": "a calculated one from the Open Quantum Materials Database"}, "values": {"electronic_permittivity": 4.2, "refractive_index": 2.05, "principal_refractive_indices": [1.957, 2.095, 2.095], "birefringence": 0.138, "reflectance_below_the_gap": 0.119, "electronic_polarisability_Å3_per_formula_unit": 9.06, "electronic_permittivity_tensor": [[4.39, 0, 0], [0, 4.39, 0], [0, 0, 3.83]], "born_charges_e": [{"site": "Sc", "mean": 3.87, "tensor": [[4.01, 0, 0], [0, 4.01, 0], [0, 0, 3.6]]}, {"site": "Sn", "mean": 3.06, "tensor": [[3.63, 0, 0], [0, 3.63, 0], [0, 0, 1.92]]}, {"site": "O", "mean": -2.67, "tensor": [[-3.11, 0, 0], [0, -3.13, 0], [0, 0, -1.76]]}, {"site": "F", "mean": -1.59, "tensor": [[-1.39, 0, 0], [0, -1.39, 0], [0, 0, -1.99]]}]}, "ground_state": {"method": "r²SCAN", "program": "dft", "energy_above_hull_meV_per_atom": 128, "magnetic_order": "none"}, "run_times": {"this_property": ["HSE06 single point (5 atoms, 36 k-points): 6 s on 16 vCPUs (Intel Xeon).", "HSE06 DFPT permittivity and Born charges with their ground state (5 atoms, 36 k-points, further k-points of its own for the field's response): 19 s on 16 vCPUs (Intel Xeon).", "Together these used 6.7 vCPU-minutes."]}}